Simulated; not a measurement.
{"series": "Added F atoms in amorphous In–Ga–Zn oxide (In:Ga:Zn = 3:1:2)", "what_changes": "the site", "about": "These values are gathered from the members' own records, and the series may have further members that aren't given here. A pair of members is compared in the methods that have both. The methods disagree on it if two put it in opposite orders, each by more than any stated margin, and it's otherwise too close to tell if one is within that margin. Signs are counted likewise. A percentage is null where the mean size is within the margin. Agreement between methods doesn't show that they're right.", "quantities": [{"quantity": "the formation energy at charge −1, in eV", "methods_and_checks": ["Plane-wave PAW DFT in our DFT code, in periodic amorphous cells of about 72 metal atoms that a learned potential quenched and r²SCAN relaxed. r²SCAN found the structures, and the hybrids are single points there. DD-PBE0 has 1/ε∞ of exact exchange, and HISS is a double range-separated hybrid. Each site is an O that was chosen at random, apart from its cell's others. \"HSE06, relaxed\" is no single point, but has each structure converged again in HSE06. At each charge DFT relaxed starting structures about the site. Where a first round of those gave a form of the wanted sort, with an even number of electrons, a learned potential proposed more. The lowest form of that sort was taken, which needn't be the lowest in the cell. Where hops were searched, it then settled, step by step, into any lower minimum that it reaches with its charge kept, either over less than 0.2 eV or, if that minimum is no hop away, by a way no higher than its lowest hop. The film wasn't annealed about it. Only the ion F⁻ was searched, between the film's atoms or in the place of an O that it pushes out. The first starts lay within about 3.5 Å of the chosen O, and were followed wherever they relaxed to. A formation energy has the Fermi level at the same method's conduction edge, counts F from ½F₂ at rest, and has Kumagai and Oba's correction for a charge's images. A site that has no such form, as one that traps nothing, has no value. At 30 sites of ten such defects in three compositions, r²SCAN's search was repeated with up to twice the starts and other random shakes. Of their 55 forms, 51 kept their energy within 0.05 eV. The other four differed by 0.3 to 0.5 eV (20 to 35% of r²SCAN's mean gap), two each way, so a search can miss a lower form. In cells four times as large, relaxed again in r²SCAN at the lower cutoff and with no new search, 55 formation energies moved by 0.13 eV, and 39 levels by 0.12 (root mean squares; both about 9% of that gap). Those of charged added O, of two holes and of two trapped electrons moved by up to 0.5. At the same structures, 16 r²SCAN levels differed in VASP by 0.04 eV, and 47 formation energies by 0.08 (root mean squares; 3 and 6% of that gap). No energy or level of this defect in an amorphous film was compared with a measurement, so those and their trends with composition are unchecked. In crystals, the enthalpies of making ZnF₂ and GaF₃ from their metals' oxides and F₂, with O₂ given off, were compared with measured ones, at 298 K and with r²SCAN's harmonic modes. HSE06's were 2.5% off (0.05 eV for each F; a root mean square), within our bar of 0.2 eV, r²SCAN's and DD-PBE0's 3%, and HISS's 6%. HSE06's gap of amorphous InGaZnO₄ is 21% under measured ones, and DD-PBE0's and HISS's are 8 to 9% over."], "members": [{"member": "cell 1, site 120", "note": "Its own metals are InZn.", "r²SCAN": -2.87, "HSE06": -2.86, "DD-PBE0": -3.23, "HISS": -3.59, "HSE06, relaxed": -2.89}, {"member": "cell 1, site 154", "note": "Its own metals are Zn2.", "r²SCAN": -2.86, "HSE06": -2.86, "DD-PBE0": -3.22, "HISS": -3.5, "HSE06, relaxed": -2.88}, {"member": "cell 2, site 145", "note": "Its own metals are In2GaZn. A form of it settled lower while its hops were searched.", "r²SCAN": -2.78, "HSE06": -2.78, "DD-PBE0": -3.15, "HISS": -3.52, "HSE06, relaxed": -2.77}, {"member": "cell 2, site 148", "note": "Its own metals are In2.", "r²SCAN": -3.19, "HSE06": -3.18, "DD-PBE0": -3.56, "HISS": -3.97, "HSE06, relaxed": -3.18}, {"member": "cell 3, site 135", "note": "Its own metals are In2. Its defect led to a lower form of the cell.", "r²SCAN": -3.61, "HSE06": -3.68, "DD-PBE0": -4.05, "HISS": -4.4, "HSE06, relaxed": -3.62}, {"member": "cell 3, site 82", "note": "Its own metals are In3.", "r²SCAN": -2.8, "HSE06": -2.69, "DD-PBE0": -3.06, "HISS": -3.38, "HSE06, relaxed": -2.73}, {"member": "cell 4, site 139", "note": "Its own metals are In3. A form of it settled lower while its hops were searched.", "r²SCAN": -2.93, "HSE06": -2.8, "DD-PBE0": -3.17, "HISS": -3.4, "HSE06, relaxed": -2.86}, {"member": "cell 4, site 73", "note": "Its own metals are InGaZn.", "r²SCAN": -2.8, "HSE06": -2.75, "DD-PBE0": -3.12, "HISS": -3.46, "HSE06, relaxed": -2.78}, {"member": "cell 5, site 82", "note": "Its own metals are InGa.", "r²SCAN": -2.97, "HSE06": -2.87, "DD-PBE0": -3.23, "HISS": -3.47, "HSE06, relaxed": -2.88}, {"member": "cell 5, site 86", "note": "Its own metals are In2Ga.", "r²SCAN": -3.39, "HSE06": -3.22, "DD-PBE0": -3.6, "HISS": -3.89, "HSE06, relaxed": -3.26}, {"member": "cell 6, site 148", "note": "Its own metals are InZn2.", "r²SCAN": -2.96, "HSE06": -2.9, "DD-PBE0": -3.27, "HISS": -3.55, "HSE06, relaxed": -2.94}, {"member": "cell 6, site 90", "note": "Its own metals are InGa.", "r²SCAN": -2.9, "HSE06": -2.84, "DD-PBE0": -3.2, "HISS": -3.44, "HSE06, relaxed": -2.87}, {"member": "cell 7, site 103", "note": "Its own metals are In2Zn.", "r²SCAN": -3.09, "HSE06": -3.06, "DD-PBE0": -3.43, "HISS": -3.79, "HSE06, relaxed": -3.07}, {"member": "cell 7, site 147", "note": "Its own metals are Zn3.", "r²SCAN": -3.33, "HSE06": -3.29, "DD-PBE0": -3.66, "HISS": -4.02, "HSE06, relaxed": -3.3}], "agreement": {"margin": 0.05, "all methods": {"on_each_member's_sign": {"agree": 14, "disagree": 0}, "on_each_pair's_order": {"agree": 61, "disagree": 8, "too_close_to_tell": 22}}, "HSE06 against r²SCAN": {"on_each_member's_sign": {"agree": 14, "disagree": 0}, "on_each_pair's_order": {"agree": 70, "disagree": 3, "too_close_to_tell": 18}, "mean_difference": 0.05, "mean_absolute_difference_as_percent_of_the_mean_size": 2.0, "mean_absolute_difference_in_changes_between_members_as_percent_of_their_mean_size": 25.4}, "DD-PBE0 against r²SCAN": {"on_each_member's_sign": {"agree": 14, "disagree": 0}, "on_each_pair's_order": {"agree": 69, "disagree": 2, "too_close_to_tell": 20}, "mean_difference": -0.319, "mean_absolute_difference_as_percent_of_the_mean_size": 10.5, "mean_absolute_difference_in_changes_between_members_as_percent_of_their_mean_size": 25.3}, "HISS against r²SCAN": {"on_each_member's_sign": {"agree": 14, "disagree": 0}, "on_each_pair's_order": {"agree": 61, "disagree": 8, "too_close_to_tell": 22}, "mean_difference": -0.636, "mean_absolute_difference_as_percent_of_the_mean_size": 21.0, "mean_absolute_difference_in_changes_between_members_as_percent_of_their_mean_size": 45.1}, "HSE06, relaxed against r²SCAN": {"on_each_member's_sign": {"agree": 14, "disagree": 0}, "on_each_pair's_order": {"agree": 74, "disagree": 0, "too_close_to_tell": 17}, "mean_difference": 0.0321, "mean_absolute_difference_as_percent_of_the_mean_size": 1.3, "mean_absolute_difference_in_changes_between_members_as_percent_of_their_mean_size": 17.2}}}, {"quantity": "the barrier of the lowest hop found at charge −1 (F moves to another place), in eV", "methods_and_checks": ["Plane-wave PAW DFT in our DFT code, in periodic amorphous cells of about 72 metal atoms that a learned potential quenched and r²SCAN relaxed. r²SCAN found the structures, and the hybrids are single points there. DD-PBE0 has 1/ε∞ of exact exchange, and HISS is a double range-separated hybrid. Each site is an O that was chosen at random, apart from its cell's others. \"HSE06, relaxed\" is no single point, but has each structure converged again in HSE06. At each charge DFT relaxed starting structures about the site. Where a first round of those gave a form of the wanted sort, with an even number of electrons, a learned potential proposed more. The lowest form of that sort was taken, which needn't be the lowest in the cell. Where hops were searched, it then settled, step by step, into any lower minimum that it reaches with its charge kept, either over less than 0.2 eV or, if that minimum is no hop away, by a way no higher than its lowest hop. The film wasn't annealed about it. Only the ion F⁻ was searched, between the film's atoms or in the place of an O that it pushes out. The first starts lay within about 3.5 Å of the chosen O, and were followed wherever they relaxed to. A hop moves the defect by over 1.5 Å, or changes which anions are bonded to each other. It keeps its charge all the way, and in r²SCAN has a barrier back of at least 0.15 eV. Ways on which the charge leaves for a band weren't aimed at, and don't count. A move of under 2.5 Å counts only if the ion both loses a metal and gains one. Changing places with an O was hardly searched. A hop may only cross the void that it's in, and leaving that can take several times as much, so the lowest doesn't show how mobile it is. A hop's barrier is r²SCAN's highest saddle over the start, with no zero-point energy or correction for images. Where it has several, those within 0.1 eV of that one were tested too, and some lower ones, as where its prefactor is large. Its rate adds the waiting time over any of them that lengthens the wait by a quarter or more in some method. An untested one may still be the slowest. A rate is along that one way, and counts no time in any minimum but the start. A hop's end may fall further. A single hop may be undone, so these aren't the activation energies of diffusion. A hop is a site's lowest of its sort in r²SCAN, even where the defect would sooner ionise. A site has no value where none of that sort was converged, and may have none where its search suggests a lower one, so those that have one needn't be typical. Nor has it one in a method in which the hop is shallow, with a filled level at its start or a counted saddle over the conduction edge or within 0.3 eV of it. Of a site's hops that end with the same sort of bonds among anions, only the lowest counts, and none does where a lower way was left unjoined. At 14 sites of seven such defects in two compositions, r²SCAN's search was repeated with about twice the starts and paths. Two, of F and Cl in an O's place, found lower starts and hadn't ended. Of the others' 14 lowest barriers, eight stayed within 0.05 eV, and six fell, by 3 to 23%, so a lower hop is often missed. Converged again in cells four times as large, in r²SCAN at the lower cutoff, 13 barriers moved by 0.06 eV (root mean square; 4% of their mean), and one of them by about 20%. Another, which moves 26 atoms, didn't converge there. At the same structures, 94 r²SCAN barriers, none of them O₂'s, differed in VASP by 0.05 eV (root mean square; 4% of their mean), and the oxide ion's by 9%. Against the RPA at the same structures, 131 barriers of F, Cl, N₂ and the oxide ion differed by 8% in r²SCAN, 4% in HSE06, 5% in DD-PBE0 and 14% in HISS (root mean squares, over their mean of 1.3 eV). These defects' prefactors weren't tested, and nor was the harmonic approximation. We know of no measured barrier or rate that is surely this defect's, so these values are unchecked."], "members": [{"member": "cell 1, site 120", "note": "Its own metals are InZn.", "r²SCAN": 0.98, "HSE06": 1.09, "DD-PBE0": 1.1, "HISS": 1.19, "HSE06, relaxed": 1.1}, {"member": "cell 1, site 154", "note": "Its own metals are InZn. This hop was found by the search from another site of its cell, which reached the same start.", "r²SCAN": 0.98, "HSE06": 1.09, "DD-PBE0": 1.1, "HISS": 1.19, "HSE06, relaxed": 1.1}, {"member": "cell 2, site 145", "note": "Its own metals are In2GaZn. It starts from a lower form than the first search's, into which it settled.", "r²SCAN": 0.33, "HSE06": 0.31, "DD-PBE0": 0.31, "HISS": 0.33, "HSE06, relaxed": 0.28}, {"member": "cell 2, site 148", "note": "Its own metals are In2.", "r²SCAN": 1.94, "HSE06": 1.83, "DD-PBE0": 1.83, "HISS": 1.8, "HSE06, relaxed": 1.83}, {"member": "cell 3, site 135", "note": "Its own metals are In2. Its defect led to a lower form of the cell.", "r²SCAN": 0.95, "HSE06": 0.89, "DD-PBE0": 0.88, "HISS": 0.75, "HSE06, relaxed": 0.88}, {"member": "cell 3, site 82", "note": "Its own metals are In3.", "r²SCAN": 0.71, "HSE06": 0.67, "DD-PBE0": 0.68, "HISS": 0.66, "HSE06, relaxed": 0.67}, {"member": "cell 4, site 139", "note": "Its own metals are In3. It starts from a lower form than the first search's, into which it settled.", "r²SCAN": 0.58, "HSE06": 0.55, "DD-PBE0": 0.55, "HISS": 0.51, "HSE06, relaxed": 0.57}, {"member": "cell 4, site 73", "note": "Its own metals are InGaZn.", "r²SCAN": 0.48, "HSE06": 0.4, "DD-PBE0": 0.4, "HISS": 0.29, "HSE06, relaxed": 0.41}, {"member": "cell 5, site 82", "note": "Its own metals are InGa.", "r²SCAN": 0.87, "HSE06": 0.94, "DD-PBE0": 0.95, "HISS": 1.04, "HSE06, relaxed": 0.93}, {"member": "cell 5, site 86", "note": "Its own metals are In2Ga.", "r²SCAN": 1.4, "HSE06": 1.42, "DD-PBE0": 1.43, "HISS": 1.6, "HSE06, relaxed": 1.42}, {"member": "cell 6, site 148", "note": "Its own metals are InZn2.", "r²SCAN": 1.55, "HSE06": 1.59, "DD-PBE0": 1.59, "HISS": 1.7, "HSE06, relaxed": 1.59}, {"member": "cell 6, site 90", "note": "Its own metals are InGa.", "r²SCAN": 0.81, "HSE06": 0.88, "DD-PBE0": 0.88, "HISS": 0.99, "HSE06, relaxed": 0.88}, {"member": "cell 7, site 103", "note": "Its own metals are In2Zn.", "r²SCAN": 1.23, "HSE06": 1.27, "DD-PBE0": 1.28, "HISS": 1.37, "HSE06, relaxed": 1.28}, {"member": "cell 7, site 147", "note": "Its own metals are Zn3.", "r²SCAN": 1.03, "HSE06": 1.03, "DD-PBE0": 1.03, "HISS": 1.07, "HSE06, relaxed": 1.04}], "agreement": {"margin": 0.05, "all methods": {"on_each_member's_sign": {"agree": 14, "disagree": 0}, "on_each_pair's_order": {"agree": 81, "disagree": 2, "too_close_to_tell": 8}}, "HSE06 against r²SCAN": {"on_each_member's_sign": {"agree": 14, "disagree": 0}, "on_each_pair's_order": {"agree": 84, "disagree": 0, "too_close_to_tell": 7}, "mean_difference": 0.00857, "mean_absolute_difference_as_percent_of_the_mean_size": 5.8, "mean_absolute_difference_in_changes_between_members_as_percent_of_their_mean_size": 16.5}, "DD-PBE0 against r²SCAN": {"on_each_member's_sign": {"agree": 14, "disagree": 0}, "on_each_pair's_order": {"agree": 84, "disagree": 1, "too_close_to_tell": 6}, "mean_difference": 0.0121, "mean_absolute_difference_as_percent_of_the_mean_size": 6.1, "mean_absolute_difference_in_changes_between_members_as_percent_of_their_mean_size": 17.4}, "HISS against r²SCAN": {"on_each_member's_sign": {"agree": 14, "disagree": 0}, "on_each_pair's_order": {"agree": 81, "disagree": 2, "too_close_to_tell": 8}, "mean_difference": 0.0464, "mean_absolute_difference_as_percent_of_the_mean_size": 14.1, "mean_absolute_difference_in_changes_between_members_as_percent_of_their_mean_size": 35.8}, "HSE06, relaxed against r²SCAN": {"on_each_member's_sign": {"agree": 14, "disagree": 0}, "on_each_pair's_order": {"agree": 83, "disagree": 0, "too_close_to_tell": 8}, "mean_difference": 0.01, "mean_absolute_difference_as_percent_of_the_mean_size": 6.1, "mean_absolute_difference_in_changes_between_members_as_percent_of_their_mean_size": 17.1}}}]}